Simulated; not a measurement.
{"material": "amorphous SiO₂/largely crystalline HfO₂ with an oxide layer of 75% Te and 25% Zr", "family": "dipole layers between amorphous silica and largely crystalline hafnia", "design": {"dopant": "Te", "codopant": "Zr", "share": 25}, "added_cations_1e14_per_cm2": {"Te": 5.44, "Zr": 1.81}, "method": "Learned potentials made this structure. NEP89 quenched the two films, and PET-MAD relaxed them, and then, with every mass set to 25 u, melted the middle of the stack at 5000 K, held it at 3200 K for 4.5 ps, cooled it to 1400 K in 9 ps and then to 100 K, and relaxed it. r²SCAN at 500 eV (PAW, Γ point, dipole correction) then relaxed it for up to 12 steps, towards 0.12 eV/Å. Atoms tagged 0 stayed where the potentials put them, and those tagged 2 moved as one body. The undoped stacks' and crystalline oxides' values were calculated beforehand in the DFT code, with the same PAW files. A threshold shift is the vacuum step of a blank, which is the same stack with a layer of HfO₂, less this stack's.", "check_against_measurements": "This method missed its check: for six elements, differences between mean shifts were 0.32 V off, where 0.25 was allowed and predicting no change gives 0.44. That supports a large change's direction, and not its size. The other quantities are unchecked. No measured shift was compared for Te. No measured shift was compared for Zr.", "limits": "There is no silicon channel, gate metal or fixed charge, and the layer was put at the interface by hand. The potentials have no explicit long-range electrostatics. PET-MAD's energies favour large dipoles more than r²SCAN's do, so it probably exaggerates differences between layers. The slab's free faces can set its gap. The melt's height is fixed by an assumed volume for each oxide, which the added thickness mostly repeats.", "note": "This is one small glass. Its step scatters from glass to glass by 0.6 to 1.2 V, depending on the layer, so only the mean of many is a prediction. A state's shares are as the DFT code divides it among the atoms, and another division would give other shares.", "zero_of_the_shifts": "The blank only adds HfO₂ to HfO₂, which should shift nothing, yet its vacuum step lies 0.26 ± 0.05 V from that of the stack with no layer, for an unknown cause. So the zero of these shifts is unsure by about that much, and those from the blank were mostly more negative than the measured ones.", "threshold_shift_of_all_cells_V": {"mean": -0.697, "standard_error": 0.067, "cells": 126, "mean_from_the_stack_with_no_layer": -0.439}, "r2SCAN": {"vacuum_step_hafnia_less_silica_eV": -1.107, "slab_gap_eV": 3.525, "highest_filled_state_shares": {"O": 0.75, "Si": 0.0, "Hf": 0.01, "Zr": 0.01, "Te": 0.23}, "lowest_empty_state_shares": {"O": 0.46, "Si": 0.01, "Hf": 0.03, "Zr": 0.02, "Te": 0.48}, "threshold_shift_V": -0.715, "largest_force_left_eV_per_angstrom": 0.07, "dopants": {"Te": {"effective_coordination_number": 3.41, "oxygen_bond_angstrom": 1.926, "share_of_its_oxygens_on_Si": 0.22, "share_of_its_oxygens_on_Hf": 0.44}, "Zr": {"effective_coordination_number": 5.33, "oxygen_bond_angstrom": 2.085, "share_of_its_oxygens_on_Si": 0.17, "share_of_its_oxygens_on_Hf": 0.5}}, "Si_O_Si_bridges": 45, "oxygens_on_one_Si": 6, "O_O_bonds": 0}, "structure_from_the_learned_potentials": {"cell_angstrom": [10.5, 10.5, 30.0], "elements": "O O Si O O O O O O Si Si Si Si O O Si O Si O O O Si Si O O Si O O Si O O O O Si O Si Si O O Si O O O O O O O O Si O O O Si O O O O Si Si Si Si O Si Si O O O O O Si O O Hf O O Hf O Hf Hf O O O Hf Hf O O Hf O Hf O Hf O O O Hf O Hf O O O O O Hf O O O O O O O O O O O O O O O O Hf O O Hf Hf O O O Hf O O Hf Hf O O O Hf O O Hf Hf O Hf Hf Hf Zr O O Zr O O O Te O O O Te O O Te Te O O Te O O Te O O", "tags": "110010010100100011101110111010101001111001101001011001010110000100111010212121212121211122222212111112212222111211112111111211222211222212212122111111111111111111111111", "positions_angstrom": [[0.428, 2.328, 12.552], [4.792, 9.812, 12.235], [0.344, 5.976, 6.301], [9.718, 9.804, 5.49], [5.652, 3.012, 12.887], [4.152, 6.838, 7.988], [7.251, 0.693, 5.374], [8.308, 2.899, 12.306], [0.529, 8.757, 7.608], [8.499, 9.851, 10.752], [0.458, 9.596, 8.98], [3.5, 6.407, 6.561], [5.391, 5.625, 12.058], [6.832, 5.11, 6.851], [0.654, 3.058, 8.033], [5.507, 4.121, 6.72], [7.166, 10.193, 9.868], [9.389, 8.234, 13.04], [7.473, 5.084, 9.196], [6.113, 8.684, 7.994], [1.916, 2.117, 10.373], [6.142, 4.112, 9.536], [7.842, 5.953, 13.867], [4.323, 5.068, 6.104], [0.297, 8.611, 12.376], [1.612, 9.213, 11.697], [4.154, 5.022, 12.932], [5.189, 3.599, 8.228], [0.672, 2.11, 9.314], [5.562, 2.706, 5.848], [6.85, 5.388, 12.723], [8.28, 10.356, 7.577], [9.294, 0.577, 11.448], [6.818, 10.139, 8.26], [4.544, 0.043, 5.458], [1.885, 1.817, 11.994], [4.227, 3.466, 13.476], [5.254, 7.222, 12.005], [9.556, 9.188, 9.717], [5.759, 1.071, 6.011], [3.595, 9.379, 7.608], [4.388, 8.601, 9.974], [6.541, 2.771, 10.394], [9.48, 6.137, 7.231], [3.039, 2.586, 12.789], [8.721, 3.647, 7.581], [3.735, 7.748, 5.599], [1.575, 9.218, 10.076], [0.486, 8.895, 5.974], [1.944, 0.21, 12.225], [9.136, 6.644, 13.15], [1.92, 6.02, 6.779], [4.563, 8.34, 8.412], [9.894, 2.654, 10.158], [1.916, 9.595, 5.529], [5.276, 5.027, 10.559], [0.292, 7.362, 5.405], [4.309, 8.416, 11.56], [6.786, 2.381, 11.969], [8.717, 0.44, 6.106], [3.476, 9.358, 5.98], [0.119, 4.393, 5.822], [10.071, 3.192, 6.816], [9.576, 2.153, 11.666], [9.642, 1.796, 6.104], [0.574, 0.648, 8.604], [2.799, 8.185, 12.067], [6.339, 1.0, 17.124], [4.192, 3.458, 15.06], [8.234, 5.179, 7.718], [8.233, 8.841, 12.029], [5.866, 0.78, 7.607], [6.613, 5.92, 23.099], [10.12, 5.632, 20.967], [4.864, 7.033, 22.808], [6.687, 6.939, 19.316], [6.611, 4.547, 24.572], [4.828, 4.271, 20.465], [1.365, 3.256, 24.2], [6.607, 8.392, 20.836], [3.114, 4.547, 24.57], [6.573, 0.433, 20.853], [8.364, 8.506, 24.195], [3.104, 1.622, 19.31], [1.366, 9.762, 22.613], [3.142, 0.395, 20.983], [8.416, 4.164, 20.502], [10.364, 1.606, 17.115], [3.112, 5.92, 23.097], [3.113, 9.797, 24.571], [10.114, 0.673, 23.095], [10.114, 4.55, 24.572], [3.114, 2.106, 24.626], [6.614, 7.356, 24.624], [1.349, 9.532, 20.493], [1.365, 4.511, 22.616], [10.144, 6.986, 19.281], [3.158, 5.677, 20.912], [4.608, 5.393, 18.741], [1.625, 3.06, 18.548], [1.267, 8.229, 18.878], [8.362, 4.511, 22.617], [8.364, 3.256, 24.199], [8.344, 2.879, 18.787], [10.114, 2.108, 24.624], [3.113, 7.356, 24.622], [4.864, 1.785, 22.809], [10.114, 7.359, 24.623], [9.361, 8.881, 14.576], [3.049, 7.535, 16.99], [8.384, 0.355, 19.004], [8.362, 9.761, 22.611], [8.474, 5.509, 19.016], [10.134, 8.373, 20.792], [1.349, 5.744, 19.044], [4.975, 7.981, 18.952], [8.363, 7.036, 22.808], [6.623, 3.135, 20.632], [8.239, 4.921, 15.004], [6.67, 1.644, 19.138], [3.051, 3.123, 20.684], [6.548, 5.638, 20.879], [10.025, 1.552, 19.142], [6.613, 0.67, 23.099], [3.097, 8.38, 20.596], [1.382, 0.502, 19.082], [10.113, 9.799, 24.565], [1.365, 8.506, 24.196], [4.863, 9.758, 22.614], [1.365, 1.788, 22.808], [8.361, 9.505, 20.538], [1.39, 4.369, 20.472], [4.865, 4.509, 22.614], [6.614, 2.106, 24.625], [6.614, 9.797, 24.57], [4.864, 8.504, 24.198], [10.092, 0.392, 20.942], [8.363, 1.787, 22.808], [3.113, 0.671, 23.1], [3.055, 6.988, 19.066], [1.363, 7.036, 22.807], [4.869, 9.438, 20.507], [10.113, 5.922, 23.1], [4.865, 3.255, 24.197], [4.587, 3.95, 16.992], [4.839, 2.849, 18.892], [6.505, 3.718, 16.951], [8.179, 4.735, 17.001], [3.513, 1.768, 17.062], [1.071, 7.348, 15.048], [4.995, 0.773, 14.709], [1.007, 3.064, 16.671], [8.339, 8.074, 19.086], [10.222, 3.104, 20.498], [7.113, 7.252, 14.582], [6.007, 10.009, 13.665], [4.917, 5.971, 15.845], [10.202, 4.341, 16.968], [2.886, 6.432, 15.469], [0.042, 8.505, 16.103], [6.996, 6.43, 17.279], [6.786, 0.823, 12.373], [5.916, 7.61, 16.02], [4.786, 8.501, 14.643], [4.699, 0.27, 18.958], [4.682, 0.29, 16.667], [9.781, 7.137, 17.096], [2.587, 4.928, 16.636]]}, "structure_after_r2SCAN": {"cell_angstrom": [10.5, 10.5, 30.0], "elements": "O O Si O O O O O O Si Si Si Si O O Si O Si O O O Si Si O O Si O O Si O O O O Si O Si Si O O Si O O O O O O O O Si O O O Si O O O O Si Si Si Si O Si Si O O O O O Si O O Hf O O Hf O Hf Hf O O O Hf Hf O O Hf O Hf O Hf O O O Hf O Hf O O O O O Hf O O O O O O O O O O O O O O O O Hf O O Hf Hf O O O Hf O O Hf Hf O O O Hf O O Hf Hf O Hf Hf Hf Zr O O Zr O O O Te O O O Te O O Te Te O O Te O O Te O O", "tags": "110010010100100011101110111010101001111001101001011001010110000100111010212121212121211122222212111112212222111211112111111211222211222212212122111111111111111111111111", "positions_angstrom": [[0.404, 2.333, 12.539], [4.749, 9.856, 12.156], [0.344, 5.976, 6.301], [9.718, 9.804, 5.49], [5.632, 3.058, 12.895], [4.152, 6.838, 7.988], [7.251, 0.693, 5.374], [8.29, 2.901, 12.307], [0.529, 8.757, 7.608], [8.48, 9.86, 10.732], [0.458, 9.596, 8.98], [3.5, 6.407, 6.561], [5.344, 5.66, 11.984], [6.832, 5.11, 6.851], [0.654, 3.058, 8.033], [5.507, 4.121, 6.72], [7.151, 10.224, 9.86], [9.317, 8.239, 12.995], [7.475, 5.102, 9.191], [6.113, 8.684, 7.994], [1.896, 2.111, 10.362], [6.133, 4.144, 9.519], [7.754, 5.97, 13.795], [4.323, 5.068, 6.104], [0.24, 8.596, 12.349], [1.569, 9.202, 11.699], [4.093, 5.043, 12.826], [5.189, 3.599, 8.228], [0.654, 2.107, 9.31], [5.562, 2.706, 5.848], [6.812, 5.393, 12.615], [8.28, 10.356, 7.577], [9.269, 0.565, 11.472], [6.818, 10.139, 8.26], [4.544, 0.043, 5.458], [1.851, 1.807, 11.974], [4.174, 3.506, 13.403], [5.228, 7.257, 11.99], [9.543, 9.206, 9.7], [5.759, 1.071, 6.011], [3.595, 9.379, 7.608], [4.341, 8.592, 9.961], [6.524, 2.823, 10.396], [9.48, 6.137, 7.231], [3.025, 2.578, 12.726], [8.721, 3.647, 7.581], [3.735, 7.748, 5.599], [1.561, 9.208, 10.079], [0.486, 8.895, 5.974], [1.886, 0.203, 12.232], [9.08, 6.649, 13.129], [1.92, 6.02, 6.779], [4.563, 8.34, 8.412], [9.862, 2.624, 10.146], [1.916, 9.595, 5.529], [5.231, 5.084, 10.48], [0.292, 7.362, 5.405], [4.264, 8.435, 11.547], [6.756, 2.424, 11.964], [8.717, 0.44, 6.106], [3.476, 9.358, 5.98], [0.119, 4.393, 5.822], [10.071, 3.192, 6.816], [9.548, 2.146, 11.662], [9.642, 1.796, 6.104], [0.574, 0.648, 8.604], [2.762, 8.185, 12.076], [6.121, 1.093, 16.975], [4.059, 3.538, 14.978], [8.234, 5.179, 7.718], [8.172, 8.828, 11.971], [5.866, 0.78, 7.607], [6.398, 6.042, 22.94], [9.911, 5.754, 20.813], [4.649, 7.156, 22.649], [6.487, 7.068, 19.186], [6.397, 4.669, 24.412], [4.615, 4.39, 20.326], [1.151, 3.379, 24.04], [6.407, 8.513, 20.7], [2.9, 4.67, 24.411], [6.355, 0.559, 20.689], [8.15, 8.629, 24.036], [2.894, 1.743, 19.162], [1.152, 9.884, 22.453], [2.928, 0.511, 20.825], [8.22, 4.284, 20.362], [10.193, 1.76, 16.96], [2.898, 6.042, 22.938], [2.899, 9.919, 24.412], [9.899, 0.796, 22.936], [9.899, 4.672, 24.413], [2.899, 2.229, 24.467], [6.399, 7.479, 24.465], [1.133, 9.66, 20.333], [1.151, 4.633, 22.456], [9.935, 7.112, 19.13], [2.952, 5.799, 20.756], [4.394, 5.513, 18.607], [1.488, 3.217, 18.368], [1.051, 8.371, 18.702], [8.147, 4.634, 22.457], [8.15, 3.378, 24.04], [8.14, 3.022, 18.61], [9.899, 2.231, 24.464], [2.898, 7.478, 24.462], [4.649, 1.907, 22.65], [9.899, 7.482, 24.464], [9.221, 8.941, 14.495], [2.919, 7.662, 16.848], [8.166, 0.493, 18.842], [8.148, 9.883, 22.452], [8.273, 5.639, 18.895], [9.922, 8.499, 20.633], [1.148, 5.883, 18.902], [4.775, 8.1, 18.828], [8.149, 7.158, 22.648], [6.429, 3.257, 20.468], [8.088, 4.921, 14.937], [6.455, 1.771, 18.978], [2.836, 3.238, 20.552], [6.336, 5.76, 20.733], [9.802, 1.676, 18.976], [6.399, 0.793, 22.939], [2.873, 8.499, 20.44], [1.16, 0.647, 18.935], [9.898, 9.922, 24.406], [1.15, 8.629, 24.036], [4.649, 9.88, 22.455], [1.151, 1.91, 22.649], [8.147, 9.635, 20.378], [1.194, 4.498, 20.32], [4.65, 4.631, 22.454], [6.4, 2.229, 24.466], [6.4, 9.92, 24.411], [4.65, 8.626, 24.038], [9.869, 0.522, 20.778], [8.149, 1.91, 22.648], [2.899, 0.793, 22.94], [2.851, 7.118, 18.912], [1.149, 7.159, 22.647], [4.655, 9.552, 20.359], [9.898, 6.044, 22.94], [4.65, 3.378, 24.038], [4.38, 4.065, 16.897], [4.618, 2.958, 18.78], [6.281, 3.8, 16.875], [7.991, 4.77, 16.933], [3.32, 1.87, 16.918], [0.939, 7.516, 14.994], [4.842, 0.84, 14.585], [0.82, 3.217, 16.524], [8.125, 8.213, 18.926], [10.029, 3.231, 20.309], [6.989, 7.268, 14.47], [5.912, 10.082, 13.61], [4.751, 6.086, 15.723], [10.031, 4.47, 16.913], [2.737, 6.576, 15.327], [-0.125, 8.636, 16.033], [6.818, 6.49, 17.156], [6.722, 0.862, 12.335], [5.805, 7.669, 15.89], [4.676, 8.579, 14.525], [4.486, 0.385, 18.809], [4.468, 0.389, 16.523], [9.581, 7.255, 16.964], [2.406, 5.081, 16.472]]}, "run_times": ["melt and quench of 2 cells with the learned potential PET-MAD, 64 runs (168 atoms): 2,189 to 7,628 s each on 4 vCPUs (AMD EPYC, Intel Xeon).", "r²SCAN relaxation, 128 runs (168 atoms): 124 to 956 s each on 16 vCPUs (AMD EPYC, Intel Xeon).", "HSE06 single point, 3 runs (168 atoms): 392 to 545 s each on 16 vCPUs (AMD EPYC)."]}